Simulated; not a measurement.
{"formula": "PdAsSe", "space_group": "P2_1/c", "property": "orbital make-up of the electronic states", "method": {"name": "r²SCAN, with Löwdin's projections of the states", "program": "our DFT code", "known_error": "In our tests on 61 crystals, our DFT code and VASP agreed within 0.05 eV on a centre and 1 point on a share nine times in ten, but another choice of orbitals often changes a share by 10 to 60% of itself, and typically moves a centre by 0.1 eV, or by 0.3 for an early metal's d and 0.7 for a metal's p."}, "notes": ["Our DFT code projects the states on free atoms' orbitals, made orthogonal by Löwdin's method, and our own script averages over energy, so counts and shares are approximate.", "A shell's centre is the mean energy of the middle 80% of its filled states, over all its element's atoms, and its marks are the means around their 10% and 90% points. Its count includes its share of the bonds, so a formally empty shell has one too.", "Energies are from the Fermi level, and states are counted down to −12 eV, or −17 for As 4s, As 4p and Se 4p. A shell may have gaps between its marks, so its centre is a mean and needn't be a level. Weight in a distant band can pull a mark far out, and the centre too.", "Densities of states are of both spins, and are converged to about 5%, except beside narrow peaks and in dips. Those at the Fermi level are averaged over about 0.1 eV, so beside a steep edge they take in its tail.", "The rest of the states lies in shells that aren't named, such as most elements' outer s, or in no orbital, as between the atoms. Most metals' empty p shells aren't projected on, so their neighbours' counts and shares take in part of that weight.", "These states are calculated without spin–orbit coupling, which would split Se 4p."], "caution": "The crystal's structure or ground state is in some doubt; see the notes after the results.", "structure": {"cell": {"a": 6.361, "b": 6.112, "c": 6.309, "beta": 102.69}, "sites": [["Pd", "4e", 0.244, 0.0072, 0.2516], ["As", "4e", 0.1422, 0.1203, 0.8571], ["Se", "4e", 0.3455, 0.6156, 0.1613]], "relaxed_in": "r²SCAN", "starting_structure": "a calculated one from the Alexandria database"}, "values": {"filled_shells": {"Pd 4d": {"electrons_per_atom": 9.0, "centre_eV": -3.83, "lower_mark_eV": -5.7, "upper_mark_eV": -2.2}, "As 4s": {"electrons_per_atom": 1.8, "centre_eV": -11.14, "lower_mark_eV": -14.0, "upper_mark_eV": -4.5}, "As 4p": {"electrons_per_atom": 3.2, "centre_eV": -4.05, "lower_mark_eV": -7.3, "upper_mark_eV": -1.3}, "Se 4p": {"electrons_per_atom": 4.3, "centre_eV": -3.98, "lower_mark_eV": -6.6, "upper_mark_eV": -1.3}}, "states_at_the_fermi_level_per_eV_per_atom": 0.42, "mean_states_per_eV_per_atom_in_ranges_from_the_fermi_level": {"−1.5 to 0 eV": 0.31, "−0.3 to 0 eV": 0.47, "0 to 0.3 eV": 0.41, "0 to 1.5 eV": 0.43}, "shares_at_the_fermi_level_percent": {"Pd 4d": 34, "Se 4p": 29, "As 4p": 24, "As 4s": 8, "the rest": 6}, "states_at_the_fermi_level_per_eV_per_atom_of_its_element": {"Pd 4d": 0.42, "As 4s": 0.099, "As 4p": 0.31, "Se 4p": 0.36}}, "ground_state": {"method": "r²SCAN", "program": "our DFT code", "energy_above_hull_meV_per_atom": 19, "magnetic_order": "none"}, "notes_on_the_results": {"notes": ["Within 1.5 eV of the Fermi level the density of states, per eV and atom and averaged over about 0.1 eV, is highest (0.66) at the upper end of that range. Within 1.5 eV of the Fermi level it is lowest (0.10) at −1.00 eV.", "The remaining notes are on the crystal's structure and ground state.", "The crystal lies 19 meV per atom above another structure of this formula, a measured one (COD 9012263) in space group P2_13."]}, "run_times": {"this_property": ["Our DFT code, r²SCAN single point with density of states (12 atoms, 6×6×6 k-mesh, 11×11×11 k-mesh for the density of states): 59 s on 16 vCPUs (Intel Xeon)."]}}